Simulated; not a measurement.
{"formula": "Sr2SnSe4", "space_group": "Ama2", "property": "effective masses", "method": {"name": "r²SCAN+rVV10 without spin–orbit coupling or phonons, as the bare bands' conductivity masses, averaged over each edge's carriers at 300 K", "program": "The DFT code and BoltzTraP2 26.3.1", "known_error": "In our tests against HSE06 with spin–orbit coupling, r²SCAN's mean masses were 8% off for the electrons of 12 semiconductors and 13% off for the holes of nine, which were mostly too light."}, "notes": ["A carrier's mass is the harmonic mean over directions.", "The distance to the next band is the least at one k-point, among the states within 0.1 eV of the edge.", "Spin–orbit coupling on its heavy atoms can change the masses markedly.", "Coordinates of k are in the reciprocal axes of the conventional cell.", "The remaining notes are on the crystal's structure and ground state.", "The gap in r²SCAN+rVV10 is typically 20 to 30% too narrow, by our tests."], "caution": "Some of these results are doubtful; see the notes after them.", "values": {"electron_mass_mₑ": 0.59, "electron_masses_by_direction_mₑ": {"along c": 0.46, "along a": 0.62, "along b": 0.78}, "electron_density_of_states_mass_mₑ": 0.75, "effective_density_of_conduction_states_at_300_K_per_cm3": 1.6e+19, "conduction_bottom_at": "Γ", "distance_to_the_next_conduction_band_eV": 0.22, "hole_mass_mₑ": 1.5, "hole_masses_by_direction_mₑ": {"along b": 1.1, "along a": 1.7, "along c": 2.4}, "hole_density_of_states_mass_mₑ": 2.8, "effective_density_of_valence_states_at_300_K_per_cm3": 1.2e+20, "valence_top_at": "near k = (0.33, 0, 0)", "distance_to_the_next_valence_band_eV": 0.0}, "structure": {"cell": {"a": 10.462, "b": 10.672, "c": 7.55}, "sites": [["Sr", "4a", 0, 0, 0], ["Sr", "4b", 0.25, 0.1947, 0.4573], ["Sn", "4b", 0.25, 0.2762, 0.9722], ["Se", "4b", 0.25, 0.0655, 0.8095], ["Se", "4b", 0.25, 0.441, 0.7324], ["Se", "8c", 0.052, 0.2753, 0.1654]], "relaxed_in": "r²SCAN+rVV10", "starting_structure": "a calculated one, made by putting other elements into a structure from the Materials Project or the Crystallography Open Database and relaxing it with the learned potential PET-OMat"}, "ground_state": {"method": "r²SCAN+rVV10", "program": "dft", "energy_above_hull_meV_per_atom": 13, "magnetic_order": "none"}, "notes_on_the_results": {"notes": ["With spin–orbit coupling the conduction bottom is at the zone-boundary point k = (0, 1, 0), so the electrons' masses may differ from these.", "With spin–orbit coupling the valence top is at Γ, so the holes' masses may differ from these.", "The remaining notes are on the crystal's structure and ground state.", "Learned potentials relaxed some other structures of this formula and put them higher, and DFT didn't calculate them, so one may still be lower."]}, "run_times": {"this_property": ["r²SCAN+rVV10 single point with band energies, 6 runs (14 atoms, 32 k-points): from 10 s (bands at 32 k-points) to 67 s (bands at 320 k-points) on 16 vCPUs, summing to 3.8 min.", "r²SCAN+rVV10 single point with band energies (14 atoms, 32 k-points, bands at 1 k-point): 34 s on 4 vCPUs (Intel Xeon).", "BoltzTraP2, band interpolation and Boltzmann transport (14 atoms, 8 bands, 546 irreducible k-points): 20 s on 4 vCPUs (AMD EPYC).", "Together these used 64 vCPU-minutes."]}}